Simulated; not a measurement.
{"material": "amorphous SiO₂/largely crystalline HfO₂ with an oxide layer of 50% Bi and 50% Zr", "family": "dipole layers between amorphous silica and largely crystalline hafnia", "design": {"dopant": "Bi", "codopant": "Zr", "share": 50}, "added_cations_1e14_per_cm2": {"Bi": 3.63, "Zr": 3.63}, "method": "Learned potentials made this structure. NEP89 quenched the two films, and PET-MAD relaxed them, and then, with every mass set to 25 u, melted the middle of the stack at 5000 K, held it at 3200 K for 4.5 ps, cooled it to 1400 K in 9 ps and then to 100 K, and relaxed it. r²SCAN at 500 eV (PAW, Γ point, dipole correction) then relaxed it for up to 12 steps, towards 0.12 eV/Å. Atoms tagged 0 stayed where the potentials put them, and those tagged 2 moved as one body. The undoped stacks' and crystalline oxides' values were calculated beforehand in the DFT code, with the same PAW files. A threshold shift is the vacuum step of a blank, which is the same stack with a layer of HfO₂, less this stack's.", "check_against_measurements": "This method missed its check: for six elements, differences between mean shifts were 0.32 V off, where 0.25 was allowed and predicting no change gives 0.44. That supports a large change's direction, and not its size. The other quantities are unchecked. No measured shift was compared for Bi. No measured shift was compared for Zr.", "limits": "There is no silicon channel, gate metal or fixed charge, and the layer was put at the interface by hand. The potentials have no explicit long-range electrostatics. PET-MAD's energies favour large dipoles more than r²SCAN's do, so it probably exaggerates differences between layers. The slab's free faces can set its gap. The melt's height is fixed by an assumed volume for each oxide, which the added thickness mostly repeats.", "note": "This is one small glass. Its step scatters from glass to glass by 0.6 to 1.2 V, depending on the layer, so only the mean of many is a prediction. A state's shares are as the DFT code divides it among the atoms, and another division would give other shares.", "zero_of_the_shifts": "The blank only adds HfO₂ to HfO₂, which should shift nothing, yet its vacuum step lies 0.26 ± 0.05 V from that of the stack with no layer, for an unknown cause. So the zero of these shifts is unsure by about that much, and those from the blank were mostly more negative than the measured ones.", "threshold_shift_of_all_cells_V": {"mean": -0.333, "standard_error": 0.068, "cells": 127, "mean_from_the_stack_with_no_layer": -0.069}, "r2SCAN": {"vacuum_step_hafnia_less_silica_eV": -1.787, "slab_gap_eV": 3.7, "highest_filled_state_shares": {"Si": 0.01, "O": 0.92, "Hf": 0.01, "Zr": 0.01, "Bi": 0.04}, "lowest_empty_state_shares": {"Si": 0.01, "O": 0.46, "Hf": 0.04, "Zr": 0.04, "Bi": 0.45}, "threshold_shift_V": 0.825, "largest_force_left_eV_per_angstrom": 0.119, "dopants": {"Bi": {"effective_coordination_number": 4.33, "oxygen_bond_angstrom": 2.248, "share_of_its_oxygens_on_Si": 0.38, "share_of_its_oxygens_on_Hf": 0.44}, "Zr": {"effective_coordination_number": 4.67, "oxygen_bond_angstrom": 2.043, "share_of_its_oxygens_on_Si": 0.59, "share_of_its_oxygens_on_Hf": 0.24}}, "Si_O_Si_bridges": 41, "oxygens_on_one_Si": 14, "O_O_bonds": 0}, "structure_from_the_learned_potentials": {"cell_angstrom": [10.5, 10.5, 29.0], "elements": "Si O Si O O Si Si O Si O O O O Si O Si O O O O Si O Si O O Si Si Si O O O O Si O O Si O O O Si O O O Si O Si O O O O O O O Si Si O O O O O O O Si Si Si O Si O O Si O O Hf Hf Hf Hf Hf O O O Hf Hf O Hf Hf O O O O O O Hf O O O O O O Hf Hf O Hf O O O O O O Hf O O O Hf O Hf O Hf Hf O O O O O Hf O Hf O O O O O Hf Hf O Hf Hf O O O O O O O O O Zr Bi O O O Bi Bi O Zr O O O O O Zr O O Bi O Zr O", "tags": "1111001010010000000001011110000101010010101000101011001100011111111100112221222221112211211212121111121211121212221211212212121212211221211121221111111111111111111111", "positions_angstrom": [[7.157, 4.785, 8.934], [0.751, 8.816, 13.171], [8.479, 6.913, 15.369], [0.484, 2.818, 11.295], [0.617, 8.298, 5.553], [5.634, 7.336, 8.234], [2.663, 0.935, 13.902], [6.863, 6.361, 8.684], [9.854, 3.307, 12.353], [8.092, 10.269, 7.63], [0.619, 5.64, 5.689], [4.832, 7.797, 9.554], [3.835, 1.949, 5.063], [0.667, 4.243, 6.519], [4.625, 6.351, 7.408], [8.202, 0.136, 6.035], [4.425, 3.103, 7.304], [7.179, 9.641, 5.223], [0.771, 4.534, 8.118], [8.822, 2.155, 8.264], [4.677, 1.736, 8.143], [6.014, 3.985, 9.788], [8.435, 2.931, 6.897], [1.348, 0.697, 9.857], [1.549, 1.002, 15.126], [3.882, 3.743, 13.432], [5.158, 2.904, 10.691], [1.352, 7.004, 6.149], [7.817, 1.752, 5.912], [5.42, 7.312, 5.062], [9.778, 3.491, 6.197], [8.438, 2.547, 12.164], [3.579, 0.453, 5.706], [8.93, 7.449, 16.85], [2.006, 3.444, 6.086], [0.946, 1.253, 11.324], [9.753, 10.49, 5.555], [1.272, 7.04, 7.783], [10.184, 0.492, 11.94], [5.799, 8.831, 5.628], [2.467, 8.841, 9.438], [2.869, 7.014, 5.601], [10.442, 9.01, 10.146], [7.788, 0.97, 8.678], [6.238, 1.427, 8.467], [0.658, 9.84, 6.051], [8.444, 4.872, 9.92], [2.009, 0.063, 5.496], [0.186, 6.155, 10.08], [0.725, 9.852, 7.66], [3.264, 7.682, 11.69], [8.037, 0.584, 10.219], [3.978, 0.544, 7.284], [3.627, 3.347, 5.909], [7.608, 1.24, 11.662], [2.172, 1.1, 12.373], [5.976, 8.555, 7.221], [4.214, 4.76, 5.31], [7.401, 4.099, 7.42], [8.766, 7.239, 11.473], [3.313, 9.959, 14.087], [4.164, 2.098, 9.66], [9.323, 5.857, 10.889], [1.246, 5.893, 8.925], [3.298, 7.6, 10.079], [5.068, 4.336, 14.394], [1.1, 9.696, 9.243], [2.506, 4.568, 13.56], [4.566, 9.791, 5.145], [4.319, 6.324, 5.805], [6.106, 1.816, 11.46], [2.702, 6.13, 9.625], [6.856, 4.39, 22.407], [9.443, 2.637, 23.505], [4.192, 9.639, 23.498], [2.448, 4.175, 18.005], [9.445, 9.637, 23.503], [8.296, 0.89, 23.931], [5.446, 6.138, 21.922], [2.725, 6.139, 22.118], [1.609, 4.39, 22.409], [5.301, 6.235, 19.703], [6.308, 2.559, 18.406], [10.354, 2.701, 19.738], [9.442, 6.136, 23.504], [5.487, 4.393, 23.882], [9.439, 7.758, 19.758], [9.326, 0.943, 20.013], [0.236, 7.892, 23.871], [4.066, 7.87, 20.132], [8.897, 2.635, 18.203], [1.609, 7.89, 22.401], [3.836, 9.712, 18.284], [8.295, 4.39, 23.933], [3.677, 2.401, 18.169], [0.236, 4.385, 23.879], [9.408, 5.685, 14.961], [1.319, 0.842, 20.294], [2.78, 7.948, 18.615], [2.587, 0.786, 18.74], [4.023, 0.905, 20.183], [6.858, 7.885, 22.403], [6.525, 4.361, 20.224], [2.722, 2.642, 22.121], [6.602, 0.809, 20.241], [1.348, 9.592, 18.275], [9.365, 4.708, 19.455], [0.198, 2.632, 21.923], [4.965, 2.742, 19.867], [7.977, 6.136, 22.111], [6.611, 7.956, 20.261], [5.443, 2.648, 21.922], [6.859, 0.89, 22.403], [2.722, 9.641, 22.11], [10.439, 9.671, 19.76], [5.485, 0.891, 23.87], [7.772, 0.876, 18.495], [5.255, 9.67, 19.824], [8.296, 7.883, 23.931], [1.652, 6.167, 18.311], [7.971, 2.642, 22.116], [3.046, 7.894, 23.928], [9.078, 9.797, 18.201], [4.193, 2.641, 23.508], [3.903, 4.472, 16.699], [1.606, 0.89, 22.404], [4.393, 6.848, 17.811], [3.046, 0.888, 23.929], [4.028, 4.564, 19.558], [0.194, 9.641, 21.918], [5.486, 7.89, 23.874], [7.904, 8.052, 18.494], [7.583, 4.238, 18.432], [3.045, 4.393, 23.938], [4.194, 6.14, 23.507], [0.27, 6.122, 19.833], [5.445, 9.636, 21.915], [7.298, 1.154, 16.41], [1.307, 4.298, 20.205], [1.522, 7.018, 14.829], [0.201, 6.135, 21.924], [1.196, 4.172, 16.294], [0.236, 0.885, 23.877], [7.968, 9.637, 22.121], [9.732, 4.916, 12.181], [0.858, 5.148, 14.624], [10.348, 2.138, 15.794], [8.879, 8.25, 14.409], [3.713, 2.193, 14.083], [7.705, 10.446, 12.666], [7.408, 10.125, 14.884], [0.256, 9.038, 15.284], [6.945, 6.21, 18.432], [9.621, 9.067, 11.949], [9.418, 0.251, 14.964], [6.881, 6.845, 15.36], [1.413, 7.917, 20.264], [6.682, 4.376, 16.599], [1.172, 2.401, 18.233], [2.859, 8.058, 13.565], [10.397, 3.21, 13.905], [4.322, 3.637, 11.865], [5.358, 2.767, 16.214], [6.566, 9.594, 18.254], [5.141, 5.986, 15.89], [4.219, 7.189, 14.676]]}, "structure_after_r2SCAN": {"cell_angstrom": [10.5, 10.5, 29.0], "elements": "Si O Si O O Si Si O Si O O O O Si O Si O O O O Si O Si O O Si Si Si O O O O Si O O Si O O O Si O O O Si O Si O O O O O O O Si Si O O O O O O O Si Si Si O Si O O Si O O Hf Hf Hf Hf Hf O O O Hf Hf O Hf Hf O O O O O O Hf O O O O O O Hf Hf O Hf O O O O O O Hf O O O Hf O Hf O Hf Hf O O O O O Hf O Hf O O O O O Hf Hf O Hf Hf O O O O O O O O O Zr Bi O O O Bi Bi O Zr O O O O O Zr O O Bi O Zr O", "tags": "1111001010010000000001011110000101010010101000101011001100011111111100112221222221112211211212121111121211121212221211212212121212211221211121221111111111111111111111", "positions_angstrom": [[7.159, 4.786, 8.918], [0.784, 8.876, 13.09], [8.445, 6.821, 15.137], [0.383, 2.799, 11.088], [0.617, 8.298, 5.553], [5.634, 7.336, 8.234], [2.61, 0.959, 13.787], [6.863, 6.361, 8.684], [9.812, 3.292, 12.194], [8.092, 10.269, 7.63], [0.619, 5.64, 5.689], [4.847, 7.794, 9.558], [3.835, 1.949, 5.063], [0.667, 4.243, 6.519], [4.625, 6.351, 7.408], [8.202, 0.136, 6.035], [4.425, 3.103, 7.304], [7.179, 9.641, 5.223], [0.771, 4.534, 8.118], [8.822, 2.155, 8.264], [4.677, 1.736, 8.143], [6.021, 3.966, 9.75], [8.435, 2.931, 6.897], [1.341, 0.672, 9.792], [1.531, 0.972, 15.038], [3.772, 3.808, 13.243], [5.128, 2.908, 10.626], [1.352, 7.004, 6.149], [7.817, 1.752, 5.912], [5.42, 7.312, 5.062], [9.778, 3.491, 6.197], [8.369, 2.583, 12.078], [3.579, 0.453, 5.706], [8.946, 7.342, 16.614], [2.006, 3.444, 6.086], [0.874, 1.25, 11.216], [9.753, 10.49, 5.555], [1.272, 7.04, 7.783], [10.113, 0.494, 11.859], [5.799, 8.831, 5.628], [2.488, 8.821, 9.409], [2.869, 7.014, 5.601], [10.468, 8.972, 10.128], [7.788, 0.97, 8.678], [6.238, 1.427, 8.467], [0.658, 9.84, 6.051], [8.453, 4.861, 9.894], [2.009, 0.063, 5.496], [0.202, 6.172, 10.063], [0.725, 9.852, 7.66], [3.275, 7.65, 11.651], [7.995, 0.572, 10.214], [3.978, 0.544, 7.284], [3.627, 3.347, 5.909], [7.54, 1.257, 11.628], [2.081, 1.142, 12.283], [5.976, 8.555, 7.221], [4.214, 4.76, 5.31], [7.401, 4.099, 7.42], [8.748, 7.238, 11.408], [3.346, 10.022, 13.941], [4.131, 2.07, 9.638], [9.328, 5.866, 10.836], [1.26, 5.885, 8.912], [3.31, 7.578, 10.043], [4.977, 4.413, 14.162], [1.115, 9.661, 9.219], [2.401, 4.627, 13.322], [4.566, 9.791, 5.145], [4.319, 6.324, 5.805], [6.037, 1.833, 11.453], [2.72, 6.107, 9.602], [6.709, 4.325, 22.054], [9.296, 2.572, 23.153], [4.046, 9.574, 23.145], [2.349, 4.118, 17.685], [9.298, 9.572, 23.15], [8.149, 0.825, 23.578], [5.3, 6.073, 21.57], [2.578, 6.074, 21.765], [1.462, 4.325, 22.056], [5.158, 6.164, 19.381], [6.182, 2.518, 18.058], [10.231, 2.636, 19.4], [9.295, 6.071, 23.152], [5.34, 4.328, 23.529], [9.295, 7.697, 19.442], [9.189, 0.875, 19.676], [0.09, 7.827, 23.519], [3.924, 7.816, 19.824], [8.773, 2.57, 17.893], [1.462, 7.825, 22.049], [3.707, 9.632, 17.934], [8.148, 4.325, 23.58], [3.546, 2.339, 17.848], [0.089, 4.32, 23.526], [9.253, 5.5, 14.78], [1.185, 0.772, 19.939], [2.65, 7.884, 18.3], [2.462, 0.717, 18.382], [3.883, 0.824, 19.83], [6.711, 7.82, 22.05], [6.406, 4.305, 19.882], [2.575, 2.577, 21.769], [6.449, 0.76, 19.892], [1.206, 9.521, 17.931], [9.25, 4.67, 19.079], [0.051, 2.567, 21.57], [4.842, 2.663, 19.521], [7.83, 6.071, 21.759], [6.48, 7.891, 19.912], [5.296, 2.583, 21.569], [6.712, 0.825, 22.051], [2.575, 9.576, 21.757], [10.303, 9.606, 19.418], [5.338, 0.826, 23.518], [7.644, 0.817, 18.172], [5.115, 9.6, 19.468], [8.149, 7.818, 23.578], [1.546, 6.105, 17.998], [7.825, 2.576, 21.764], [2.899, 7.828, 23.576], [8.94, 9.724, 17.862], [4.046, 2.576, 23.155], [3.885, 4.418, 16.468], [1.46, 0.824, 22.051], [4.26, 6.781, 17.551], [2.899, 0.823, 23.576], [3.902, 4.492, 19.277], [0.048, 9.576, 21.565], [5.34, 7.825, 23.522], [7.773, 7.973, 18.173], [7.472, 4.183, 18.092], [2.898, 4.328, 23.586], [4.047, 6.075, 23.155], [0.137, 6.066, 19.48], [5.298, 9.57, 21.562], [7.201, 1.123, 16.105], [1.167, 4.235, 19.864], [1.421, 6.974, 14.656], [0.055, 6.07, 21.572], [1.129, 4.133, 16.012], [0.089, 0.82, 23.524], [7.822, 9.572, 21.768], [9.773, 4.921, 12.122], [0.738, 5.127, 14.358], [10.274, 2.081, 15.578], [8.937, 8.114, 14.173], [3.6, 2.276, 13.931], [7.614, 10.48, 12.644], [7.339, 9.997, 14.748], [0.187, 8.94, 15.231], [6.774, 6.153, 18.057], [9.629, 9.047, 11.913], [9.366, 0.127, 14.852], [6.845, 6.897, 15.162], [1.27, 7.865, 19.919], [6.675, 4.314, 16.24], [1.037, 2.325, 17.899], [2.813, 8.112, 13.47], [10.423, 3.11, 13.698], [4.238, 3.696, 11.702], [5.294, 2.747, 15.865], [6.439, 9.524, 17.906], [5.121, 5.976, 15.703], [4.14, 7.236, 14.61]]}, "run_times": ["melt and quench of 2 cells with the learned potential PET-MAD, 64 runs (166 atoms): 2,964 to 5,564 s each on 4 vCPUs (AMD EPYC).", "r²SCAN relaxation, 128 runs (166 atoms): 110 to 725 s each on 16 vCPUs (AMD EPYC, Intel Xeon).", "HSE06 single point, 4 runs (166 atoms): 494 to 808 s each on 16 vCPUs (AMD EPYC, Intel Xeon)."]}